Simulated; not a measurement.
{"formula": "CdSb", "space_group": "Pbca", "property": "the cohesive energy", "method": {"name": "diffusion Monte Carlo on cohesion, starting from the crystal as relaxed in r²SCAN+rVV10", "program": "QMCPACK 4.4.0; Quantum ESPRESSO 7.5", "as_run": ["QMCPACK calculated the energy by diffusion Monte Carlo, with the nodes of LDA's orbitals, for the structure that r²SCAN+rVV10 relaxed, and moved no atom."], "by_quantity": ["cohesive energy: diffusion Monte Carlo"], "in_general": "Fixed-node diffusion Monte Carlo on LDA's orbitals with ccECP pseudopotentials, extrapolated from two supercells and two time steps, without vibrations or spin–orbit coupling. In our tests this set-up missed twelve simple crystals' measurements without zero-point energy (Goldzak et al., 2022) by 0.05 eV per atom on average and 0.12 at most. r²SCAN's average was 0.06. This set-up missed some compounds of Ti or later groups' metals by up to 0.8. Quantum ESPRESSO gives the crystal's orbitals and size corrections, and QMCPACK its energy. The free atoms are QMCPACK's on PySCF's orbitals, or PySCF's alone for H, Li, Be, Na and Mg. Our own scripts extrapolate the energies.", "caveats": ["The error is that of the walks' statistics and of the extrapolation from two supercells to an endless crystal, with an allowance for the fixed nodes and the pseudopotentials. That allowance, 0.06 eV per atom, mostly cancels between two forms of one formula. But a run scatters by about 0.02, or about its statistical error where that is larger, and such scatter doesn't cancel."]}, "notes": ["QMCPACK calculated the energy by diffusion Monte Carlo, with the nodes of LDA's orbitals, for the structure that r²SCAN+rVV10 relaxed, and moved no atom.", "The error is that of the walks' statistics and of the extrapolation from two supercells to an endless crystal, with an allowance for the fixed nodes and the pseudopotentials. That allowance, 0.06 eV per atom, mostly cancels between two forms of one formula. But a run scatters by about 0.02, or about its statistical error where that is larger, and such scatter doesn't cancel. The statistical error is a chosen aim, which longer walks would lower."], "structure": {"cell": {"a": 6.495, "b": 8.283, "c": 8.573}, "sites": [["Cd", "8c", 0.0457, 0.1207, 0.1334], ["Sb", "8c", 0.1398, 0.574, 0.8966]], "relaxed_in": "r²SCAN+rVV10", "starting_structure": "a measured one from the Crystallography Open Database"}, "values": {"cohesive_energy_by_diffusion_Monte_Carlo_in_eV_per_atom": 1.81, "correction_by_diffusion_Monte_Carlo_to_the_cohesive_energy_in_eV_per_atom": -0.33}, "notes_on_the_results": {"notes": ["Cohesive energy by diffusion Monte Carlo: 1.81 ± 0.09 eV per atom, from free atoms with the same pseudopotentials, without zero-point motion.", "r²SCAN+rVV10 itself gives 2.14 eV per atom, so the correction by diffusion Monte Carlo is −0.33 ± 0.09.", "The walks were in supercells of 16 and 48 atoms at a time step of 0.025 Ha⁻¹, and in the smaller at 0.05 too. Their cohesive energies were first corrected in LDA, by −0.050 and +0.025 eV per atom for their k-points, and by −0.385 and −0.128 for their size, after Kwee, Zhang and Krakauer (2008). The extrapolation to an endless crystal then changes the larger's by −0.032, and that to no time step by −0.074. The walks' statistics alone give an error of 0.043."], "on_the_method": {"uncertainty_of_the_calculation": {"cohesive energy": "0.09 eV per atom"}}}, "run_times": {"this_calculation": ["Quantum ESPRESSO, LDA ground states without and with the KZK finite-size correction (16 atoms, 4×4×4 k-mesh, 480 Ry cutoff): 3.3 h on 32 vCPUs (AMD EPYC)."]}}